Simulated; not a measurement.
{"formula": "Rb2CuNiO4", "space_group": "Fdd2", "property": "magnetic ordering temperature, exchange couplings and magnons", "method": {"name": "r²SCAN+U (U = 3 eV on Cu and 2.4 eV on Ni) fit to collinear orders' energies, with a classical Monte Carlo", "program": "The DFT code and UppASD 6.0.2", "known_error": "On oxides and fluorides with a U it was mostly too low, and came within a quarter of the measured ordering temperature for 7 of 9 in our first test but only 1 of 11 in a second, where it gave 0.1 to 2 times the measured one, and it was far too high for a ferromagnetic iodide."}, "notes": ["These values belong to the calculated collinear order, which may well not be the real one, and another order would have others.", "The couplings are from the energies of collinear orders, with the relaxed crystal held. 14 runs were made, in cells of up to 64 atoms. The k-meshes have 9 to 18 points.", "The Curie–Weiss temperature is much rougher than an ordering temperature, and can have the wrong sign where couplings compete.", "A coupling's neighbours are the number of such pairs that an atom of its first site has, on average.", "With the same couplings, quantum spins S would have mean-field and Curie–Weiss temperatures (S + 1)/S times as large as these classical ones.", "With a U the couplings and magnons may still be too strong. Classical spins order too low, which can hide that in the temperature.", "The remaining notes are on the crystal's structure and ground state.", "In our tests on oxides, the gap in r²SCAN with a U missed measured ones by 0.5 eV on average, and was about as often too wide as too narrow.", "r²SCAN+U can choose the wrong magnetic order, or give one to a crystal that really has none.", "With a U, an order of the d orbitals can distort a crystal far more than it really does."], "caution": "Some of these results are doubtful; see the notes after them.", "values": {"neel_temperature_K": null, "mean_field_temperature_K": 4.6, "curie_weiss_temperature_K": -4.6, "model_keeps_the_order": null, "magnon_bandwidth_meV": null, "mean_spins_with_what_they_induce_μB": {"Ni": 1.0}, "chief_couplings": [{"pair": "Ni–Ni", "distance_Å": 5.37, "neighbours": 1, "spins": "opposed", "J_meV": -0.6}, {"pair": "Ni–Ni", "distance_Å": 5.37, "neighbours": 1, "spins": "opposed", "J_meV": -0.58}, {"pair": "Ni–Ni", "distance_Å": 5.92, "neighbours": 1, "spins": "opposed", "J_meV": -0.01}, {"pair": "Ni–Ni", "distance_Å": 5.92, "neighbours": 1, "spins": "parallel", "J_meV": 0.01}, {"pair": "Ni–Ni", "distance_Å": 7.03, "neighbours": 1, "spins": "parallel", "J_meV": -0.01}]}, "structure": {"cell": {"a": 5.368, "b": 13.42, "c": 18.744}, "sites": [["Rb", "8a", 0, 0, 0], ["Rb", "8a", 0, 0, 0.3354], ["Cu", "8a", 0, 0, 0.1672], ["Ni", "8a", 0, 0, 0.6658], ["O", "16b", 0.0048, 0.3394, 0.9209], ["O", "16b", 0.0045, 0.3425, 0.413]], "relaxed_in": "r²SCAN+U (U = 3 eV on Cu and 2.4 eV on Ni)", "starting_structure": "a calculated one from the Alexandria database"}, "ground_state": {"method": "r²SCAN+U", "program": "dft", "energy_above_hull_meV_per_atom": 105, "magnetic_order": "antiferromagnetic"}, "notes_on_the_results": {"notes": ["They are fitted to E = −Σ J e·e over pairs of unit vectors, so a positive J favours parallel spins. There are 7 couplings, out to 7.0 Å, which take in those of longer bonds. Of the couplings, 2 are too small to tell from none, and taken as none. The fit has no separate term for 3 bonds within that reach, the shortest at 7.03 Å, so their couplings are either missing or taken in by others. The fit misses the energies by 0.01 meV per spin, where those energies span 1.2 meV per spin.", "All of one atom's couplings add up to: Ni +1.19 meV. In such a sum each counts as positive where it favours this order. In the model, parallel spins lie 1.2 meV per spin above this order, with the structure held.", "Cooled in UppASD, the model ends in a spiral or canted state, under 0.01 meV per spin below this order. That gain is 0.2% of the cooled state's energy. In that state the Ni–Ni pairs at 5.92 Å that are opposed in this order have a mean cosine of +1.00, and the Ni–Ni pairs at 7.03 Å that are parallel in this order have a mean cosine of −1.00. The gain is under twice what the fit misses its own energies by, so it doesn't show which state is really lower.", "In a classical Monte Carlo (UppASD) the cooled state orders at 0.35 K, against 4.6 K in mean field. Since that state isn't the collinear order that was calculated, only the mean-field figure, which is nearly the same for both, is given as a value. Its couplings of over a twentieth of the strongest join the spins only into chains. The Monte Carlo's figure then rests on what little holds the order together, and on the shape of the sample that was simulated, so it isn't given as a value. Whether and where the real crystal orders would also depend on quantum fluctuations and on the anisotropy, which is left out.", "The remaining notes are on the crystal's structure and ground state.", "The crystal's structure is within 0.1 Å of space group Fddd.", "The crystal's relaxation began in space group Fddd with 16 atoms in the primitive cell, and didn't keep that symmetry."]}, "run_times": {"this_property": ["r²SCAN+U single point, 14 runs (spin-polarised): from 37 s (32 atoms, 18 k-points) to 9.9 min (64 atoms, 12 k-points) on 16 vCPUs, summing to 29 min.", "UppASD, classical Heisenberg Monte Carlo temperature scan with the model's ground state (4 spins and 10 couplings per cell, supercells of some thousands of spins): 64 s on 16 vCPUs (AMD EPYC).", "Together these used 8.0 vCPU-hours."]}}